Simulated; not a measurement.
{"formula": "ScMn10Si2", "space_group": "Cmcm", "property": "magnetic ground state among collinear orders", "method": {"name": "r²SCAN", "program": "dft", "known_error": "On metals of V to Ni other than oxides and halides in our tests, it told rightly whether a magnet has a net moment or is an antiferromagnet in 82 of 96, made strong magnets' net moments 14% too large on average, and gave moments to 13 of 22 that have no magnetic order. Its competing phases and elements may have used any of our builds. Put on one zero, their energies agreed within 0.13 meV per atom in nine of ten, but about one magnetic run in fifty ended in another state."}, "notes": ["The moments are spins alone, and a site's is that within a sphere whose radius is about 0.4 of its atom's shortest bond.", "A label such as Mn1 counts that element's sites, in the structure's order.", "Moments that are too large can reverse the polarisation's sign, as they do in iron.", "In our tests r²SCAN made most magnetic metals' net moments too large, a few by over half. A weak moment can be several times too large, and even a large one may not be real.", "r²SCAN's large moments on Mn made several metals' volumes over 5% too large in our tests."], "caution": "Some of these results are doubtful; see the notes after them.", "values": {"magnetic_order": "ferrimagnetic", "kind_of_order_is_decided_in_this_method": false, "net_moment_μB_per_formula_unit": 1.32, "magnetisation_T": 0.084, "site_moments_μB": {"Sc": 0.14, "Mn1": [3.13, 3.02], "Mn2": -3.27, "Mn3": 3.46, "Mn4": [3.47, -3.34], "Mn5": [-2.74, -2.87]}, "spin_polarisation_at_fermi_level_percent": -12, "list_of_orders": [{"order": "the ground state's order (spins opposed in all of the Mn1–Mn5 pairs at 2.47 Å, all of the Mn3–Mn5 pairs at 2.58 Å and half of the Mn4–Mn5 pairs at 2.59 Å)", "energy_meV_per_magnetic_atom": -18.5}, {"order": "spins opposed in all of the Mn1–Mn5 pairs at 2.47 Å, all of the Mn3–Mn5 pairs at 2.58 Å and none of the Mn4–Mn5 pairs at 2.59 Å", "energy_meV_per_magnetic_atom": -5.3}, {"order": "spins opposed in all of the Mn1–Mn5 pairs at 2.47 Å, all of the Mn3–Mn5 pairs at 2.58 Å and all of the Mn4–Mn5 pairs at 2.59 Å", "energy_meV_per_magnetic_atom": 0}]}, "structure": {"cell": {"a": 8.731, "b": 9.869, "c": 8.48}, "sites": [["Sc", "4c", 0, 0.1157, 0.25], ["Mn", "8e", 0.2254, 0, 0], ["Mn", "8f", 0, 0.1516, 0.5946], ["Mn", "8f", 0, 0.385, 0.0747], ["Mn", "8g", 0.14, 0.6243, 0.25], ["Mn", "8g", 0.2603, 0.871, 0.25], ["Si", "8d", 0.25, 0.25, 0]], "relaxed_in": "r²SCAN", "starting_structure": "a calculated one from the Alexandria database"}, "ground_state": {"method": "r²SCAN", "program": "dft", "energy_above_hull_meV_per_atom": 49}, "notes_on_the_results": {"notes": ["By their coarse meshes of k-points, the list's energies can be several meV off.", "The polarisation is averaged over about 0.1 eV, and is negative since it favours the minority spin.", "The magnetic order is undecided, since the runs disagree on how the lowest states rank. One of them has a net moment of 5.7 μB per formula unit, and the values are for another. Spins are opposed in all of the Mn4–Mn4 pairs at 2.44 Å and in all of the Mn1–Mn5 pairs at 2.49 Å.", "This is the lowest state found from 78 collinear starts. The list's distances and energies, per Mn, are from rougher runs with fewer k-points, on the structure relaxed from parallel spins. With the two compared states relaxed and with the full k-points, this state lies 31 meV per Mn below the state that parallel spins led to. Some spins of a parallel start turned over by themselves, so there is no relaxed parallel state to compare with. The list leaves out further states, from +25 up.", "In its magnetic order, a distortion shifts atoms by up to 0.06 Å, which is averaged out in the structure that is given."]}}